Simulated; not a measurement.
{"formula": "C14H6Br2S4", "space_group": "P2_1/c", "property": "spin–orbit splittings at the band edges", "method": {"name": "r²SCAN with spin–orbit coupling", "program": "dft", "known_error": "In our tests on 11 semiconductors with no atom heavier than tellurium, r²SCAN's split-off energies were typically 5% under the measured ones (in Carrier and Wei, arXiv:cond-mat/0403409), while its gaps are usually too narrow, and its spin splittings have had only one test against measurement (Sakano et al., arXiv:1205.3005)."}, "notes": ["The bands, and so the gap, were made self-consistent with spin–orbit coupling, with no atom moved.", "The crystal has an inversion, which with time reversal keeps every level twofold, so no band's spins are split.", "Coordinates of k are in the reciprocal axes of the conventional cell."], "caution": "The crystal's structure or ground state is in some doubt; see the notes after the results.", "structure": {"cell": {"a": 3.868, "b": 11.759, "c": 15.354, "beta": 94.33}, "sites": [["C", "4e", 0.0082, 0.0184, 0.3773], ["C", "4e", 0.0413, 0.0206, 0.7095], ["C", "4e", 0.1347, 0.6237, 0.1117], ["C", "4e", 0.2229, 0.5554, 0.2647], ["C", "4e", 0.33, 0.5379, 0.3552], ["C", "4e", 0.441, 0.0556, 0.0007], ["C", "4e", 0.4956, 0.6081, 0.4175], ["H", "4e", 0.0547, 0.6015, 0.7684], ["H", "4e", 0.1322, 0.6745, 0.0531], ["H", "4e", 0.1514, 0.5279, 0.9293], ["S", "4e", 0.2534, 0.0962, 0.9006], ["S", "4e", 0.327, 0.6759, 0.207], ["Br", "4e", 0.3676, 0.241, 0.6005]], "relaxed_in": "r²SCAN+rVV10", "starting_structure": "a measured one from the Crystallography Open Database"}, "values": {"r²SCAN_gap_without_the_coupling_eV": 1.86, "r²SCAN_gap_with_the_coupling_eV": 1.86, "valence_top_at": "Γ", "conduction_bottom_at": "zone-boundary point k = (0.5, 0, 0)", "valence_spin_splitting_meV": 0, "valence_spin_splitting_coefficient_α_eV_Å": 0, "conduction_spin_splitting_meV": 0, "conduction_spin_splitting_coefficient_α_eV_Å": 0}, "ground_state": {"method": "r²SCAN+rVV10", "program": "dft", "energy_above_hull_meV_per_atom": 237, "magnetic_order": "none"}, "notes_on_the_results": {"notes": ["Without the coupling, neither edge is a threefold level that lies clear of the other bands, so no split-off energy is given.", "The remaining notes are on the crystal's structure and ground state.", "In our tests on crystals of molecules, so narrow a gap in r²SCAN+rVV10 was typically 25 to 40% narrower than HSE06's, which may itself be too narrow."]}, "run_times": {"this_property": ["r²SCAN single point, 2 runs (52 atoms): 6 s (20 k-points) and 26 s (64 k-points) on 16 vCPUs.", "r²SCAN single point with band energies, 3 runs (52 atoms, 20 k-points): from 11 s (bands at 35 k-points) to 51 s (bands at 68 k-points) on 16 vCPUs, summing to 76 s.", "r²SCAN+SOC single point with band energies (52 atoms, 20 k-points, with a search for the band edges over many further k-points): 16 s on 16 vCPUs (AMD EPYC).", "Together these used 33 vCPU-minutes."]}}